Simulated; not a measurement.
{"formula": "Tl2PbMo2O8", "space_group": "R-3m", "property": "dielectric response", "method": {"name": "r²SCAN perturbation theory, at 0 K", "program": "dft", "known_error": "In our tests of r²SCAN on salts of Pb or Bi, without spin–orbit coupling, no electronic permittivity under 10 was compared with a measurement."}, "notes": ["The indices and the reflectance, at normal incidence, hold well below the gap and above the vibrations, and the polarisability is by Clausius and Mossotti's relation. A single permittivity is a mean over directions, and the single index and the reflectance follow from the mean electronic permittivity. The principal indices are listed lowest first, and the birefringence is their spread.", "Tensors have x along a and y in the plane of a and b, and a Born tensor is that of the atom at its site's listed position, with a row for each direction of the field. An element's sites are numbered in the structure's order.", "The listed frequencies are harmonic, at Γ and transverse, with each degenerate set given once, and a negative one is imaginary. Stability away from Γ wasn't calculated.", "The remaining notes are on the crystal's structure and ground state.", "In a wide-gap oxide of Ti, V, Nb, Ta, Mo or W, the gap in r²SCAN is typically 0 to 15% below the measured edge of absorption, by our tests.", "With spin–orbit coupling a gap in r²SCAN is usually too narrow, so it needn't be nearer the real one than the gap without."], "values": {"static_permittivity": null, "electronic_permittivity": 4.33, "ionic_permittivity": null, "refractive_index": 2.08, "principal_refractive_indices": [2.04, 2.102, 2.102], "birefringence": 0.062, "reflectance_below_the_gap": 0.123, "electronic_polarisability_Å3_per_formula_unit": 28.7, "static_permittivity_tensor": null, "electronic_permittivity_tensor": [[4.42, 0, 0], [0, 4.42, 0], [0, 0, 4.16]], "born_charges_e": [{"site": "Tl", "mean": 2.07, "tensor": [[1.62, 0, 0], [0, 1.62, 0], [0, 0, 2.95]]}, {"site": "Pb", "mean": 3.43, "tensor": [[3.52, 0, 0], [0, 3.52, 0], [0, 0, 3.25]]}, {"site": "Mo", "mean": 4.03, "tensor": [[4.48, 0, 0], [0, 4.48, 0], [0, 0, 3.11]]}, {"site": "O1", "mean": -1.51, "tensor": [[-0.65, 0, 0], [0, -0.65, 0], [0, 0, -3.24]]}, {"site": "O2", "mean": -2.1, "tensor": [[-3.15, 1.29, 0.4], [1.29, -1.66, -0.23], [0.49, -0.28, -1.48]]}], "infrared_active_frequencies_cm-1": [-52, 32, 40, 79, 86, 296, 301, 302, 778, 826, 923], "permittivity_that_each_adds": null, "other_optical_frequencies_cm-1": [45, 48, 64, 89, 94, 99, 110, 299, 333, 366, 787, 842, 915], "highest_polar_longitudinal_frequency_cm-1": 943}, "structure": {"cell": {"a": 6.05, "c": 21.601}, "sites": [["Tl", "6c", 0, 0, 0.1922], ["Pb", "3a", 0, 0, 0], ["Mo", "6c", 0, 0, 0.3948], ["O", "6c", 0, 0, 0.314], ["O", "18h", 0.1612, 0.8388, 0.5794]], "relaxed_in": "r²SCAN", "starting_structure": "a calculated one from the Materials Cloud three-dimensional crystals database, as copied in the data set Massive Atomic Diversity"}, "ground_state": {"method": "r²SCAN", "program": "dft", "energy_above_hull_meV_per_atom": 25, "magnetic_order": "none"}, "notes_on_the_results": {"notes": ["The static permittivity is too unsure to count as a result. A vibration at Γ is imaginary, at 52i cm⁻¹, so in r²SCAN the crystal would distort, unless zero-point motion or heat holds it. The ions' response holds only at a minimum. Moving the atoms along the vibration at 52i cm⁻¹ would lower the space group to Cm or C2, or further, depending on how its components are combined. From the electrons and the real vibrations alone, the static permittivity would be 22.0 in the plane of a and b and 53.3 along c, with a mean of 32.4.", "The lowest optical vibration's kinetic energy is 85% O and 13% Pb, and the highest one's 96% O.", "By site, the lowest vibration's kinetic energy is 48% O1, 37% O2 and 13% Pb.", "The structure's symmetry forbids piezoelectricity."]}, "run_times": {"this_property": ["r²SCAN DFPT Γ-point phonons, permittivity and Born charges with their ground state (13 atoms, 50 k-points, further k-points of its own for the field's response): 22 s on 16 vCPUs (AMD EPYC)."]}}